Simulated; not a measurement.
{"formula": "Si2SeS3", "space_group": "Cm", "property": "point defect", "of": {"defect": "S on Si's site"}, "method": {"name": "r²SCAN+rVV10 supercell at one k-point, searched from several starting structures in PBEsol, corrected for its size, and set against HSE06's band edges", "program": "VASP 6.6.1, with our DFT code for the band edges and the permittivity, and pydefect 0.10.1 for the correction", "known_error": "This sort of defect wasn't checked systematically, but donors' levels deeper than 0.1 eV were 0.4 eV from measured ones on average, and anion vacancies' 0.6 eV; formation energies were 0.5 eV off for Schottky and Frenkel pairs, nearly all in halides, and a like calculation of neutral oxygen vacancies was 0.8 eV off."}, "notes": ["Charges from +2 to −2 were calculated, in a supercell of 48 atoms whose images lie 11.2 Å apart. There, at one mean-value k-point, away from Γ, VASP relaxed 18 defect structures with PBEsol, and then, with r²SCAN+rVV10, the best at each charge that the defect held. A relaxation stops, often at its first step in the second functional, once it is predicted to gain under 4 meV more in the first or 8 meV in the second, and that gain is counted. One that runs out of steps may have up to 50 meV left. The size correction (after Kumagai and Oba) uses a static permittivity of 3.7 to 8.0 by axis.", "Only the nearest neighbours are listed, so longer bonds may be left out.", "The remaining notes are on the crystal's structure and ground state.", "The gap in r²SCAN+rVV10 is typically 20 to 30% too narrow, by our tests."], "caution": "Some of these results are doubtful; see the notes after them.", "structure": {"cell": {"a": 11.173, "b": 5.597, "c": 5.618, "beta": 119.97}, "sites": [["Si", "4b", 0, 0.2472, 0], ["Se", "2a", 0.3722, 0, 0.6461], ["S", "2a", 0.1181, 0, 0.9115], ["S", "2a", 0.6164, 0, 0.3186], ["S", "2a", 0.8865, 0, 0.1012]], "relaxed_in": "r²SCAN+rVV10", "starting_structure": "a calculated one from the Open Quantum Materials Database"}, "values": {"stable_charges": null, "transition_levels": null, "formation_energy_with_fermi_level_at_valence_band_top_eV": null, "formation_energy_with_fermi_level_in_mid_gap_eV": null}, "ground_state": {"method": "r²SCAN+rVV10", "program": "our DFT code", "energy_above_hull_meV_per_atom": 13, "magnetic_order": "none"}, "notes_on_the_results": {"notes": ["The band edges are HSE06's, by our DFT code, 3.5 eV apart. Aligned by the mean electrostatic potential, HSE06's valence-band top lies 0.41 eV below r²SCAN+rVV10's, and its conduction-band bottom 0.29 eV above r²SCAN+rVV10's, whose gap is 2.79 eV with the supercell's settings. Unless it is said below, a deep level stays put while those edges move, so its depth changes by that edge's shift.", "The defect's levels aren't settled, since at a charge of +2 and −2 the whole cell rearranged. Started from the same rearrangement, the perfect supercell gains nothing that matters in PBEsol, so the rearrangement is the defect's own, and reaches too far for this cell.", "The study goes on without counting those runs of the defect, so none of the numbers below is settled. That leaves no calculated state at a charge of +2, though one there may be stable. It may lie far lower, so any formation energy below may be far too high, and any charge beyond those that were calculated is a guess. As the Fermi level rises through the gap, the defect's charge goes from +1 to 0, then −1, then −2. (+1/0) lies 0.27 eV above the valence-band top and 3.22 eV below the conduction-band bottom. (0/−1) lies 1.99 eV above the valence-band top and 1.50 eV below the conduction-band bottom. (−1/−2) lies 2.56 eV above the valence-band top and 0.93 eV below the conduction-band bottom.", "At a charge of +1, with one unpaired electron and 65% of the atoms' spin on one S and one Se, it has 2 S at 2.07 to 2.15 Å and 1 Se at 2.26 Å, where Si had 3 S at 2.14 Å and 1 Se at 2.27 Å (of which 1 S is now 2.80 Å away), and lies 0.9 Å off the site, and 2 S atoms have moved 0.9 to 1.1 Å off their sites. At a charge of 0, it has 3 S at 2.08 to 2.45 Å and 1 Se at 2.26 Å, where Si had 3 S at 2.14 Å and 1 Se at 2.27 Å, and lies 0.9 Å off the site, and 2 S atoms have moved 0.7 to 0.9 Å off their sites. At a charge of −1, with one unpaired electron and 83% of the atoms' spin on one Se and one S, it has 2 S at 2.06 to 2.10 Å, where Si had 3 S at 2.14 Å and 1 Se at 2.27 Å (of which 1 Se is now 2.94 Å away and 1 S is now 2.81 Å away), and lies 1.0 Å off the site, and 2 S atoms have moved 0.8 to 1.0 Å off their sites. At a charge of −2, it has 2 S at 2.05 to 2.11 Å, where Si had 3 S at 2.14 Å and 1 Se at 2.27 Å (of which 1 Se is now 3.59 Å away and 1 S is now 3.02 Å away), and lies 1.3 Å off the site, and 3 S atoms have moved 0.9 to 1.0 Å off their sites.", "Formation energy, not settled: 2.99 eV with the Fermi level in mid-gap (2.72 eV at the valence-band top and 0.57 eV at the conduction-band bottom), under the conditions of growth that favour the defect most, with chemical potentials, counted from the elements at 0 K, of −0.37 eV for S and −1.51 eV for Si, in equilibrium with elemental Se, solid SiS₂ from the Materials Project and solid SiSe₂ (structure by analogy). Under the conditions that favour it least, it costs 2.27 eV more. These energies put the crystal 13 meV per atom above its competing phases of other formulas, which is within the functional's error, so it is taken as level with them, which narrows the chemical potentials' range or fixes them.", "At a charge of −1 the defect can capture a hole from the valence-band top, which frees 1.99 eV. Its luminescence isn't settled, since its levels aren't, so these numbers are only for information. The atoms then move, by 9.9 amu^½ Å in mass-weighted distance, and give 0.88 eV to phonons, so the emission peaks at 1.11 eV. Of that relaxation, 0.09 eV is the correction for the cell's size, mostly for the ions' polarisation beyond it. The motion and its forces are only those within the cell. By the forces that set off that motion, the phonons' mean energy is 20 meV, and so the Huang–Rhys factor is 43. That makes the band 0.31 eV wide at half its height in the cold, and 0.51 eV at 300 K. The two states' parabolas cross 0.35 eV up, which is the classical barrier to capture without light. Any error in HSE06's gap passes into these energies.", "At a charge of +2 and −2 at least one starting structure didn't settle, or rearranged the whole cell, and is left out.", "These further numbers aren't settled. States at a charge of +2 and −2 aren't counted, since the whole cell rearranged. If they are counted, then by r²SCAN+rVV10's own states, at +2, +1, 0, −1 and −2, (+2/+1) lies 0.19 eV above the valence-band top, and (−1/−2) lies 1.22 eV below the conduction-band bottom."]}, "run_times": {"this_property": ["Our DFT code, r²SCAN single point, 2 runs (6 atoms): 8 s (4×4×4 k-mesh) and 14 s (245 k-points) on 4 vCPUs (AMD EPYC).", "Our DFT code, r²SCAN single point with band energies, 4 runs (6 atoms): from 8 s (4×4×4 k-mesh, bands at 10 k-points) to 18 s (4×4×4 k-mesh, bands at 132 k-points) on 4 vCPUs (AMD EPYC), summing to 46 s.", "Our DFT code, HSE06 single point with band energies (6 atoms, 4×4×4 k-mesh, bands at 2 k-points): 34 s on 16 vCPUs (AMD EPYC).", "Our DFT code, r²SCAN DFPT Γ-point phonons, permittivity and Born charges with their ground state (6 atoms, 4×4×4 k-mesh, further k-points of its own for the field's response): 16 s on 16 vCPUs (AMD EPYC).", "pydefect, finite-size charge corrections, 19 runs: 2 to 4 s each on 4 vCPUs, summing to 57 s.", "Its runs, timed or not, include those on the perfect crystal, and any on an element, but not those behind its hull of competing phases."]}}